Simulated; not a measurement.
{"formula": "AgNi2S4", "space_group": "Fd-3m", "property": "optical response and colour of a metal", "method": {"name": "r²SCAN", "program": "dft", "known_error": "In our tests on 21 metals, its reflectance near 633 nm missed the measured one by 4 percentage points in the median, but by 19 to 28 in copper, TiN and AuAl₂, and in an earlier test by 38 in VN."}, "notes": ["The spectrum is that of independent particles, without local fields or spin–orbit coupling. The free electrons' damping isn't calculated, but taken as 0.1 eV. The transitions between bands are smeared by 0.1 eV, and their lifetimes, which would smooth peaks and dips, are left out.", "A reflectance is a flat surface's at normal incidence, and the colour is that of its mirror reflection in daylight. They and ε are means over polarisations. The film is free-standing and has that mean ε, and the sunlight is AM1.5G. The sphere is far smaller than the wavelength, and a value for a range is a mean over photon energy.", "These are the figures of the magnetic order that is given, and can change much with that order. The plasma energy and colour can be far off if the moments are false.", "The lowest plasmon is taken as the first energy at which ε₁ rises through zero with an ε₂ under 2, or under 5 if that zero is sharp. The strongest peak of energy loss can lie far higher. Over 8 eV ε₁ often grazes zero, so the plasmon can be many eV wide, and another zero could have counted. Its energy hasn't been tested against measurement.", "The remaining notes are on the crystal's structure and ground state.", "Without a U, r²SCAN can turn an insulating sulfide or selenide with moments into a metal, as r²SCAN did GaV₄S₈ in our tests, though most such metals had no gap in HSE06 either.", "r²SCAN can give a metal moments that are too large, or that the real one lacks, and can choose the wrong order."], "caution": "The crystal's structure or ground state is in some doubt; see the notes after the results.", "structure": {"origin_choice": 2, "cell": {"a": 9.837}, "sites": [["Ag", "8a", 0.125, 0.125, 0.125], ["Ni", "16d", 0.5, 0.5, 0.5], ["S", "32e", 0.2673, 0.2673, 0.2673]], "relaxed_in": "r²SCAN", "starting_structure": "a calculated one from the Alexandria database"}, "values": {"unscreened_plasma_energy_of_free_electrons_eV": 2.31, "lowest_plasmon_eV": 20.25, "interband_onset_eV": null, "reflectance_percent": {"450 nm": 41, "550 nm": 43, "633 nm": 47, "650 nm": 48}, "permittivity_at_633_nm": {"ε1": -0.09, "ε2": 14}, "interband_ε2": {"0.5 eV": 38, "0.75 eV": 28, "1 eV": 18, "1.25 eV": 20, "1.5 eV": 17, "2 eV": 13, "3 eV": 9.6, "5 eV": 3.3}, "plasmonic_quality_−ε1/ε2_at_633_nm": 0.01, "colour_CIELAB": {"L*": 72, "a*": 1, "b*": 4, "C*": 4}, "sunlight_absorbed_by_an_opaque_piece_percent": 52, "daylight_through_a_10_nm_film_percent": 36, "absorption_of_a_small_sphere_in_water_um2_per_um3": {"400 to 700 nm": 21, "700 to 1350 nm": 6.9}, "mean_interband_ε2_from_800_to_2500_nm": 22}, "ground_state": {"method": "r²SCAN", "program": "dft", "energy_above_hull_meV_per_atom": 58, "magnetic_order": "ferromagnetic"}, "notes_on_the_results": {"notes": ["The mean ε₁ first rises through zero at 0.91 eV, but with an ε₂ of 19 that is too damped to count as a plasmon. The lowest zero that is sharp, or has little loss, is the plasmon at 20.25 eV.", "The mean ε₂ of the transitions between bands is already over 1 at 0.3 eV, the lowest energy that is looked at, so no onset is given. A clear window, in which it stays under 1 just above the plasmon, is looked for only where the plasmon lies under 5 eV.", "Between 0.5 and 5 eV, a small sphere of it in water absorbs with its most prominent peak at 4.24 eV, where its cross-section for each volume is 73 μm² per μm³ and ε is −0.67 + 4.3i. The sphere's plasmon needs ε₁ near −3.5 and a small ε₂.", "The remaining notes are on the crystal's structure and ground state.", "The Ni ions lie on a symmetry axis and, by a rough count from the net moment, may have their d level partly filled, and no run started from a Jahn–Teller distortion that alternates from ion to ion. So r²SCAN could have missed a gap that needs such a distortion, or an order of the orbitals or charges."]}, "run_times": {"this_property": ["r²SCAN single point with independent-particle optics (14 atoms, 7×7×7 k-mesh, 173 bands, k·p interpolation between the k-points, spin-polarised): 1.9 min on 4 vCPUs (AMD EPYC)."]}}